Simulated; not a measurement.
{"formula": "Cu(H3PO4)2(H2PO4)2", "space_group": "P-1", "property": "relaxed structure and formation energy", "method": {"name": "r²SCAN+rVV10", "program": "dft", "known_error": "On molecular and organic crystals with hydrogen in our tests, none with a Hubbard U, it put 14 formation energies 0.1 eV per atom below their measured enthalpies, and made volumes 5% too small, on average. Its competing phases and elements may have used any of our builds. Put on one zero, their energies agreed within 0.13 meV per atom in nine of ten, but about one magnetic run in fifty ended in another state."}, "notes": ["A learned potential took the relaxation's first steps, and DFT finished it. No distortion of lower symmetry was looked for, except any that an order of spins or orbitals brings, so the crystal may be unstable against one.", "The hull is built from a list of measured and predicted phases of these elements, in the same method. Most of those were relaxed by a learned potential and then loosely by DFT, which in a few left the potential's cell as it was.", "In our tests the cohesive energies of 22 transition metals missed by 0.4 eV per atom on average, and a compound carries its elements' errors in proportion.", "The formation energy leaves out zero-point energy, which matters with so much hydrogen.", "A label such as H1 counts that element's sites, in the structure's order.", "The formation energy is relative to fcc Cu, H₂ molecules, black P (measured enthalpies usually start from red P or else from white P, which lies higher) and O₂ molecules.", "Our list of phases has no other structure of this formula, so none was compared.", "Its gap is called direct or indirect in the zone of the magnetic cell, which is twice as large as the crystal's primitive cell and folds its bands.", "Without a U, the gap in r²SCAN+rVV10 of a compound with moments on an open d shell can be several times too narrow.", "r²SCAN+rVV10 can choose the wrong magnetic order, or give one to a crystal that really has none."], "values": {"formation_energy_eV_per_atom": -1.652, "energy_above_hull_meV_per_atom": 0, "cohesive_energy_eV_per_atom": 4.47, "band_gap_eV": 2.01, "gap_is_direct": true, "least_direct_gap_eV": 2.01, "density_g_per_cm3": 2.64, "volume_Å3_per_atom": 9.19, "magnetic_order": "antiferromagnetic", "kind_of_order_is_decided_in_this_method": true, "net_moment_μB_per_formula_unit": 0.0, "dimensions_of_bonding": 1, "is_polar": false, "nearest_neighbours_Å": {"H–O": 0.98, "P–O": 1.5, "Cu–O": 1.94}, "neighbours": {"Cu": "6 O (2 at 1.94, 2 at 1.96 and 2 at 2.57 Å)", "H1, H2, H3 and H4": "1 O at 0.99 to 1.01 Å, facing 1 O at 1.58 to 1.73 Å (O–H···O 168 to 178°)", "H5": "1 O at 0.98 Å, facing 1 O at 1.82 Å (O–H···O 165°)", "P1 and P2": "4 O at 1.50 to 1.56 Å", "O1, O2, O5, O7 and O8": "1 H at 0.98 to 1.01 Å and 1 P at 1.56 Å", "O3": "1 P at 1.50 Å and 1 Cu at 2.57 Å (P–O–Cu 122°)", "O4 and O6": "1 P at 1.52 to 1.53 Å and 1 Cu at 1.94 to 1.96 Å (P–O–Cu 127 to 137°)"}, "lowest_mixture_of_other_formulas": [{"formula": "H3PO4", "space_group": "P2_1/c", "share_of_atoms": 0.516, "formation_energy_eV_per_atom": -1.641, "structure_is_from": "the Materials Project"}, {"formula": "(H3PO4)2·H2O", "space_group": "P2_1/c", "share_of_atoms": 0.306, "formation_energy_eV_per_atom": -1.559, "structure_is_from": "the Materials Project"}, {"formula": "Cu2P2O7", "space_group": "C2/c", "share_of_atoms": 0.177, "formation_energy_eV_per_atom": -1.849, "structure_is_from": "the Materials Project"}], "energy_above_that_mixture_meV_per_atom": 0}, "structure": {"cell": {"a": 5.175, "b": 7.365, "c": 7.923, "alpha": 106.85, "beta": 97.68, "gamma": 93.41}, "sites": [["Cu", "1a", 0, 0, 0], ["H", "2i", 0.0049, 0.4145, 0.2171], ["H", "2i", 0.0964, 0.1066, 0.4332], ["H", "2i", 0.3262, 0.2825, 0.9266], ["H", "2i", 0.4072, 0.9661, 0.296], ["H", "2i", 0.4274, 0.4631, 0.3435], ["P", "2i", 0.0413, 0.2812, 0.6995], ["P", "2i", 0.4243, 0.8026, 0.79], ["O", "2i", 0.1166, 0.5405, 0.2669], ["O", "2i", 0.1059, 0.2416, 0.5064], ["O", "2i", 0.11, 0.8886, 0.2776], ["O", "2i", 0.1673, 0.7908, 0.8626], ["O", "2i", 0.303, 0.3477, 0.8321], ["O", "2i", 0.3317, 0.1653, 0.0698], ["O", "2i", 0.4193, 0.9612, 0.6958], ["O", "2i", 0.4204, 0.6079, 0.6436]], "relaxed_in": "r²SCAN+rVV10", "before_relaxation": {"source": "a guess, made by putting other elements into another crystal's structure, and relaxing or resizing it with learned potentials", "space_group": "P-1", "cell": {"a": 5.228, "b": 7.419, "c": 8.331, "alpha": 107.97, "beta": 98.23, "gamma": 93.33}, "sites": [["Cu", "1a", 0, 0, 0], ["H", "2i", 0.0058, 0.4201, 0.2174], ["H", "2i", 0.1085, 0.1081, 0.445], ["H", "2i", 0.3124, 0.2749, 0.9225], ["H", "2i", 0.4064, 0.9691, 0.2856], ["H", "2i", 0.4317, 0.4632, 0.3337], ["P", "2i", 0.037, 0.2763, 0.6998], ["P", "2i", 0.4274, 0.804, 0.7993], ["O", "2i", 0.118, 0.5445, 0.2688], ["O", "2i", 0.1186, 0.2415, 0.521], ["O", "2i", 0.1211, 0.8944, 0.2906], ["O", "2i", 0.1729, 0.7914, 0.8678], ["O", "2i", 0.2881, 0.3438, 0.8369], ["O", "2i", 0.3285, 0.1662, 0.0663], ["O", "2i", 0.4215, 0.9646, 0.7154], ["O", "2i", 0.4236, 0.6118, 0.6525]]}}, "notes_on_the_results": {"notes": ["Through its 6 O, Cu shares corners with 6 P. Through its 4 O, P1 shares a corner with 1 Cu. Through its 4 O, P2 shares corners with 2 Cu.", "The strongest bonds, judged by their lengths, form chains and separate H₃PO₄ groups, and the shortest contact between those is H–O at 1.58 Å. Between atoms other than H it is Cu–O at 2.57 Å.", "The relaxed crystal is itself among the listed phases, one built by analogy with a form of CuH₁₀As₄O₁₆."]}, "run_times": {"relaxation_and_ground_state": ["The learned potential PET-MAD, first guess at the structure, which DFT may not use (31 atoms): 34 s on 4 vCPUs (AMD EPYC).", "r²SCAN+rVV10 single point, 16 runs: from 6 s (31 atoms, 48 k-points, spin-polarised, light settings) to 33 s (62 atoms, 24 k-points, spin-polarised, light settings) on 16 vCPUs, summing to 4.8 min.", "r²SCAN+rVV10 relaxation, 4 runs (spin-polarised): from 28 s (31 atoms, 144 k-points, 2 steps) to 75 s (62 atoms, 72 k-points, 3 steps) on 16 vCPUs (Intel Xeon), summing to 3.5 min.", "r²SCAN+rVV10 single point with band energies, 2 runs (62 atoms, 72 k-points, spin-polarised): 2.4 min (bands at 93 k-points) and 2.5 min (bands at 67 k-points) on 16 vCPUs (Intel Xeon).", "Together these used 3.5 vCPU-hours."]}}